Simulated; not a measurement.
{"formula": "Np(P2S6)2", "space_group": "I4_1/a", "property": "Raman spectrum", "method": {"name": "harmonic modes at Γ, from force constants by displacements in r²SCAN, and Raman tensors by perturbation theory in PBEsol, with Placzek's formula for a powder's areas at 532 nm and 300 K, off resonance", "program": "The DFT code, with our own scripts for the modes, their symmetries and their areas", "known_error": "In our tests on 11 magnets with a gap, ten of them with a U, half of 62 measured Raman lines were met within 1.2%, and nine in ten within 3.8%."}, "notes": ["Strongest means of largest area. Widths aren't calculated, and a narrow line may stand taller.", "At third order the DFT code takes a magnet only in a GGA without a U, whose gap is usually far too narrow, and the response may then be several times too large.", "Only a few kinds of bond are examined in naming a mode's motion, so it may also stretch others.", "Scattering by magnons is left out.", "The vibrations are calculated without spin–orbit coupling, which can shift them with such heavy atoms.", "We haven't tested the vibrations of any compound of Np, Pu, Am or Cm against measurement.", "The remaining notes are on the crystal's structure and ground state.", "A partly filled 5f shell has several states in r²SCAN, and a calculation can end in one that is up to 0.1 eV per atom above the lowest, with another gap and another ranking of the magnetic orders.", "The ground state's moments on neptunium are the spins alone, without the orbital moments that spin–orbit coupling brings. The real moments on neptunium, and their order, may be quite different, or they may vanish.", "r²SCAN puts the filled 5f levels of neptunium too high and the empty ones too low, so the real gap may be much wider than r²SCAN's.", "With spin–orbit coupling a gap in r²SCAN is usually too narrow, so it needn't be nearer the real one than the gap without.", "r²SCAN can choose the wrong magnetic order, or give one to a crystal that really has none."], "caution": "Some of these results are doubtful; see the notes after them.", "structure": {"origin_choice": 2, "cell": {"a": 13.167, "c": 9.862}, "sites": [["Np", "4a", 0, 0.25, 0.125], ["P", "16f", 0.0063, 0.0662, 0.3807], ["S", "16f", 0.0635, 0.4194, 0.5745], ["S", "16f", 0.0833, 0.3665, 0.9034], ["S", "16f", 0.0919, 0.4282, 0.2267]], "relaxed_in": "r²SCAN", "starting_structure": "a measured one from the Crystallography Open Database"}, "values": {"lines_allowed_by_symmetry": 38, "strongest_line_cm-1": null, "strongest_line_percent_of_area": null, "strongest_line_efficiency_1e-9_per_cm_per_sr": null, "total_efficiency_1e-9_per_cm_per_sr": null, "lines": [{"frequency_cm-1": 36, "symmetry": "Eg", "area_percent_of_strongest": null, "kinetic_energy_and_motion": "S 69%, Np 24%; turns P₂S₆ groups"}, {"frequency_cm-1": 63, "symmetry": "Ag", "area_percent_of_strongest": null, "kinetic_energy_and_motion": "S 96%; turns P₂S₆ groups"}, {"frequency_cm-1": 64, "symmetry": "Bg", "area_percent_of_strongest": null, "kinetic_energy_and_motion": "S 87%; turns P₂S₆ groups"}, {"frequency_cm-1": 67, "symmetry": "Eg", "area_percent_of_strongest": null, "kinetic_energy_and_motion": "S 78%, Np 20%; turns P₂S₆ groups"}, {"frequency_cm-1": 80, "symmetry": "Bg", "area_percent_of_strongest": null, "kinetic_energy_and_motion": "Np 52%, S 42%"}, {"frequency_cm-1": 81, "symmetry": "Eg", "area_percent_of_strongest": null, "kinetic_energy_and_motion": "S 63%, Np 26%; turns P₂S₆ groups"}, {"frequency_cm-1": 94, "symmetry": "Bg", "area_percent_of_strongest": null, "kinetic_energy_and_motion": "S 63%, Np 26%; turns P₂S₆ groups"}, {"frequency_cm-1": 111, "symmetry": "Ag", "area_percent_of_strongest": null, "kinetic_energy_and_motion": "S 89%; turns P₂S₆ groups"}, {"frequency_cm-1": 112, "symmetry": "Bg", "area_percent_of_strongest": null, "kinetic_energy_and_motion": "S 77%, P 17%; turns P₂S₆ groups"}, {"frequency_cm-1": 127, "symmetry": "Eg", "area_percent_of_strongest": null, "kinetic_energy_and_motion": "S 58%, P 22%, Np 20%"}, {"frequency_cm-1": 131, "symmetry": "Ag", "area_percent_of_strongest": null, "kinetic_energy_and_motion": "S 73%, P 27%; turns P₂S₆ groups"}, {"frequency_cm-1": 139, "symmetry": "Eg", "area_percent_of_strongest": null, "kinetic_energy_and_motion": "S 95%; bends P₂S₆ groups"}, {"frequency_cm-1": 148, "symmetry": "Ag", "area_percent_of_strongest": null, "kinetic_energy_and_motion": "S 96%; bends P₂S₆ groups"}, {"frequency_cm-1": 155, "symmetry": "Bg", "area_percent_of_strongest": null, "kinetic_energy_and_motion": "S 93%; bends P₂S₆ groups"}, {"frequency_cm-1": 217, "symmetry": "Eg", "area_percent_of_strongest": null, "kinetic_energy_and_motion": "S 89%; bends P₂S₆ groups"}, {"frequency_cm-1": 218, "symmetry": "Bg", "area_percent_of_strongest": null, "kinetic_energy_and_motion": "S 85%; bends P₂S₆ groups"}, {"frequency_cm-1": 227, "symmetry": "Ag", "area_percent_of_strongest": null, "kinetic_energy_and_motion": "S 88%; bends P₂S₆ groups"}, {"frequency_cm-1": 231, "symmetry": "Eg", "area_percent_of_strongest": null, "kinetic_energy_and_motion": "S 75%, P 23%; bends P₂S₆ groups"}, {"frequency_cm-1": 232, "symmetry": "Bg", "area_percent_of_strongest": null, "kinetic_energy_and_motion": "S 77%, P 22%; bends P₂S₆ groups"}, {"frequency_cm-1": 233, "symmetry": "Ag", "area_percent_of_strongest": null, "kinetic_energy_and_motion": "S 78%, P 22%; bends P₂S₆ groups"}, {"frequency_cm-1": 249, "symmetry": "Bg", "area_percent_of_strongest": null, "kinetic_energy_and_motion": "S 82%, P 18%; bends P₂S₆ groups"}, {"frequency_cm-1": 250, "symmetry": "Eg", "area_percent_of_strongest": null, "kinetic_energy_and_motion": "S 79%, P 17%; bends P₂S₆ groups"}, {"frequency_cm-1": 251, "symmetry": "Ag", "area_percent_of_strongest": null, "kinetic_energy_and_motion": "S 82%, P 18%; bends P₂S₆ groups"}, {"frequency_cm-1": 313, "symmetry": "Bg", "area_percent_of_strongest": null, "kinetic_energy_and_motion": "S 70%, P 30%; bends P₂S₆ groups"}, {"frequency_cm-1": 318, "symmetry": "Eg", "area_percent_of_strongest": null, "kinetic_energy_and_motion": "S 72%, P 28%; bends P₂S₆ groups"}, {"frequency_cm-1": 328, "symmetry": "Ag", "area_percent_of_strongest": null, "kinetic_energy_and_motion": "S 77%, P 23%; bends P₂S₆ groups"}, {"frequency_cm-1": 377, "symmetry": "Ag", "area_percent_of_strongest": null, "kinetic_energy_and_motion": "P 53%, S 47%; stretches P–S antisymmetrically"}, {"frequency_cm-1": 377, "symmetry": "Eg", "area_percent_of_strongest": null, "kinetic_energy_and_motion": "P 53%, S 47%; stretches P–S antisymmetrically"}, {"frequency_cm-1": 379, "symmetry": "Bg", "area_percent_of_strongest": null, "kinetic_energy_and_motion": "P 53%, S 47%; stretches P–S antisymmetrically"}, {"frequency_cm-1": 425, "symmetry": "Ag", "area_percent_of_strongest": null, "kinetic_energy_and_motion": "S 99%; stretches P–S symmetrically"}, {"frequency_cm-1": 426, "symmetry": "Eg", "area_percent_of_strongest": null, "kinetic_energy_and_motion": "S 99%; stretches P–S symmetrically"}, {"frequency_cm-1": 427, "symmetry": "Bg", "area_percent_of_strongest": null, "kinetic_energy_and_motion": "S 99%; stretches P–S symmetrically"}, {"frequency_cm-1": 604, "symmetry": "Bg", "area_percent_of_strongest": null, "kinetic_energy_and_motion": "P 62%, S 38%; stretches P–S symmetrically"}, {"frequency_cm-1": 609, "symmetry": "Ag", "area_percent_of_strongest": null, "kinetic_energy_and_motion": "P 60%, S 40%; stretches P–S antisymmetrically"}, {"frequency_cm-1": 610, "symmetry": "Eg", "area_percent_of_strongest": null, "kinetic_energy_and_motion": "P 63%, S 37%; stretches P–S symmetrically"}, {"frequency_cm-1": 619, "symmetry": "Ag", "area_percent_of_strongest": null, "kinetic_energy_and_motion": "P 65%, S 35%; stretches P–S symmetrically"}, {"frequency_cm-1": 621, "symmetry": "Bg", "area_percent_of_strongest": null, "kinetic_energy_and_motion": "P 61%, S 39%; stretches P–S"}, {"frequency_cm-1": 622, "symmetry": "Eg", "area_percent_of_strongest": null, "kinetic_energy_and_motion": "P 60%, S 39%; stretches P–S antisymmetrically"}], "optical_modes_by_where_symmetry_allows_them": {"Raman": "12Ag + 13Bg + 13Eg", "infrared": "12Au + 12Eu", "neither Raman nor infrared": "12Bu"}, "mean_electronic_permittivity_in_PBEsol": null}, "ground_state": {"method": "r²SCAN", "program": "dft", "energy_above_hull_meV_per_atom": 0, "magnetic_order": "ferromagnetic", "kind_of_order_is_decided_in_this_method": false}, "notes_on_the_results": {"notes": ["The program's own bound on the numerical error of the Raman tensors, in PBEsol, stayed over a quarter of their largest entry on the meshes that were tried. So the lines' areas, the permittivity and any longitudinal frequency are unsettled, and nothing that rests on them counts as a value.", "Its lines under 50 cm⁻¹ aren't counted among the strongest, in the shares or in the efficiencies. They lie close to the laser's own line, and their areas go nearly as the inverse square of an unsure frequency. As calculated, and in percent of the strongest line above 50 cm⁻¹, the area is 10 at 36 cm⁻¹.", "By the unsettled areas, the line of largest area above 50 cm⁻¹, at 425 cm⁻¹ and of symmetry Ag, has an efficiency of 5195 × 10⁻⁹ per cm and steradian, and 35% of the area of all the lines above 50 cm⁻¹. Together, they have 14646 × 10⁻⁹ per cm and steradian.", "In the vibration at 425 cm⁻¹, with the largest move of an atom taken as 0.1 Å, the first-order changes of length include +0.03 to +0.09 Å for P–S (1.99 to 2.13 Å long, and changing most at 2.12).", "For the three strongest lines above 50 cm⁻¹ by the unsettled areas, the sites with at least 15% of the kinetic energy are: S1 (74%) in the Ag line at 425 cm⁻¹; S2 (30%), P (22%), Np (20%) and S3 (18%) in the Eg line at 127 cm⁻¹; S1 (46%), S2 (31%) and S3 (19%) in the Ag line at 148 cm⁻¹. An element's sites are numbered in the structure's order.", "The Raman tensors hadn't settled with the k-points and the real-space grids. The DFT code bounds their error by 31% of the largest entry, and a strength goes as their square.", "With a least direct gap of only 0.40 eV in PBEsol, the Raman strengths are rough, and in our test a gap of 1.2 eV gave ZnO the wrong strongest line. They grow fast as a gap narrows, so any error in the gap shows in them, and a laser of 2.33 eV that is near the real gap, or above it, gives other strengths, by resonance.", "A separate calculation of its harmonic spectrum, by frozen waves, found no imaginary mode at its own wavevectors.", "The remaining notes are on the crystal's structure and ground state.", "Its volume ends 6% larger than in the measured structure from which it began, which is beyond the usual error.", "The magnetic order is undecided, since the lowest states are too close to rank with confidence. The spins lie 7.0 Å or more apart and hardly couple, so they would be paramagnetic at all but the lowest temperatures."]}, "run_times": {"this_property": ["r²SCAN finite-difference Γ-point phonons with their ground state, 2 runs (34 atoms, spin-polarised): 28 min (32 k-points) and 2.4 h (108 k-points) on 16 vCPUs (Intel Xeon).", "PBEsol single point, 3 runs (34 atoms, spin-polarised): from 34 s (3×3×3 k-mesh) to 4.3 min (45 k-points) on 16 vCPUs (Intel Xeon), summing to 5.7 min.", "PBEsol DFPT Raman tensors and χ⁽²⁾ with their ground state (34 atoms, 3×3×3 k-mesh, 4×4×4 k-mesh for the field's response in a reduced basis, spin-polarised): 33 min on 32 vCPUs (Intel Xeon).", "PBEsol DFPT Raman tensors and χ⁽²⁾ with their ground state, stopped by an error (34 atoms, 4×4×4 k-mesh, spin-polarised): 40 min on 16 vCPUs (Intel Xeon).", "PBEsol single point with band energies, 2 runs (34 atoms, 45 k-points, spin-polarised): 3.4 min (bands at 13 k-points) and 4.7 min (bands at 38 k-points) on 16 vCPUs (Intel Xeon).", "Together these used 77 vCPU-hours."]}}